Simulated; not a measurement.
{"formula": "Ba6Au3N2", "space_group": "I4/mmm", "property": "plasma frequency and Fermi velocity", "method": {"name": "r²SCAN", "program": "The DFT code and BoltzTraP2 26.3.1", "known_error": "In our tests on 28 metals, its plasma frequencies missed the measured ones by 13% in the median and were mostly too high, most of all in the magnets Fe and FeSn, at 1.7 and 2.6 times the measured."}, "notes": ["BoltzTraP2 interpolated the bands from 975 irreducible k-points. The sums over the Fermi surface are at 300 K, without spin–orbit coupling. The plasma frequency is Drude's, unscreened. All electrons are taken to have one mean free path λ, which isn't calculated. Correlations that make electrons heavier are left out."], "structure": {"cell": {"a": 5.22, "c": 27.168}, "sites": [["Ba", "4e", 0, 0, 0.3019], ["Ba", "8g", 0, 0.5, 0.0841], ["Au", "2a", 0, 0, 0], ["Au", "4e", 0, 0, 0.172], ["N", "4e", 0, 0, 0.3904]], "relaxed_in": "r²SCAN", "starting_structure": "a calculated one from the Alexandria database"}, "values": {"plasma_frequency_eV": 2.18, "rms_fermi_velocity_1e5_m_per_s": 3.23, "resistivity_times_mean_free_path_1e-16_ohm_m2": 37.0, "lowest_plasma_frequency_eV": 1.69, "highest_plasma_frequency_eV": 2.39, "resistivity_times_mean_free_path_along_best_axis_1e-16_ohm_m2": 31.3, "resistivity_times_mean_free_path_along_worst_axis_1e-16_ohm_m2": 58.1}, "ground_state": {"method": "r²SCAN", "program": "dft", "energy_above_hull_meV_per_atom": 87, "magnetic_order": "none"}, "notes_on_the_results": {"notes": ["The plasma frequency is 2.39 eV in the ab plane and 1.69 along c, with a root mean square of 2.18. On their own k-mesh, these sums have 0.59 states per eV and atom at the Fermi level.", "The resistivity times λ is 31.3 × 10⁻¹⁶ Ω m² in the ab plane and 58.1 along c, with a harmonic mean of 37.0."]}, "run_times": {"this_property": ["r²SCAN single point with band energies (11 atoms, 128 k-points, bands at 30 k-points): 37 s on 4 vCPUs (Intel Xeon).", "r²SCAN single point with band energies, 8 runs (11 atoms, 128 k-points): from 16 s (bands at 72 k-points) to 77 s (bands at 320 k-points) on 16 vCPUs (Intel Xeon), summing to 6.3 min.", "BoltzTraP2, band interpolation and Boltzmann transport, 5 runs (11 atoms, 4 bands): from 2 s (30 irreducible k-points) to 9 s (975 irreducible k-points) on 4 vCPUs (AMD EPYC), summing to 21 s.", "Together these used 1.7 vCPU-hours."]}}